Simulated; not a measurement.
{"material": "amorphous Si₆₁K₃₀Na₉ oxide", "nominal_atomic_percent": {"K": 12.42, "Na": 3.73, "O": 58.59, "Si": 25.26}, "how_its_cells_were_made": "The learned potential PET-MAD-S 1.6 cooled 6 melts of about 99 atoms (starting temperature 3700 to 4200 K) at 80 to 93 K/ps, with its pressure corrected to DFT's, to 45% of their starting temperature, and then to 300 K in a few ps. VASP, in r²SCAN+rVV10 without spin, then relaxed each glass's atoms and volume at 0 K. Springs kept the hot anions from pairing. So fast a quench leaves more disorder than a real glass has, and the composition may really crystallise or unmix.", "cell": "Number 2 of 6. One cell's values scatter about the glass's.", "atoms_in_the_cell": {"K": 13, "Na": 3, "O": 58, "Si": 25}, "structure": {"method": "A learned potential's quench, last relaxed in r²SCAN+rVV10 by our DFT code.", "cubic_cell_side_angstrom": 11.591, "positions_angstrom": {"K": [[10.88, 8.69, 1.57], [8.22, 5.89, 8.68], [7.2, 1.88, 9.81], [2.16, 10.25, 5.25], [6.8, 5.5, 4.18], [3.31, 1.17, 1.86], [9.42, 8.13, 5.38], [3.67, 4.51, 11.0], [5.86, 8.5, 6.05], [4.41, 7.8, 2.25], [11.2, 0.8, 6.12], [6.66, 2.68, 1.64], [4.79, 3.19, 6.95]], "Na": [[5.26, 10.77, 0.95], [2.47, 2.4, 4.8], [7.4, 5.99, 1.08]], "O": [[11.11, 3.7, 11.08], [3.46, 11.53, 10.91], [4.39, 5.04, 8.65], [3.39, 5.83, 6.31], [8.59, 1.17, 3.12], [8.31, 4.3, 11.56], [11.3, 0.49, 1.55], [9.23, 3.98, 2.97], [4.1, 3.14, 3.33], [1.07, 2.64, 1.97], [8.17, 11.41, 5.33], [11.05, 5.15, 8.87], [6.83, 8.08, 3.5], [2.31, 1.79, 6.91], [8.01, 8.42, 7.66], [9.36, 10.75, 0.57], [7.5, 1.85, 6.98], [8.88, 9.94, 3.28], [1.51, 6.71, 4.66], [7.46, 4.49, 6.65], [10.85, 0.42, 10.47], [6.11, 9.9, 8.84], [7.41, 9.13, 1.08], [2.57, 4.8, 1.87], [11.28, 9.72, 6.27], [5.93, 11.38, 6.7], [0.43, 5.14, 6.49], [1.2, 0.21, 8.74], [10.76, 2.05, 3.68], [6.68, 10.79, 3.06], [0.48, 2.72, 8.63], [9.48, 3.1, 9.48], [1.16, 4.2, 4.09], [9.31, 1.88, 0.34], [6.91, 11.43, 11.35], [5.25, 5.08, 1.75], [4.97, 0.78, 8.92], [7.49, 2.9, 4.46], [10.63, 5.78, 4.35], [1.9, 6.1, 8.48], [3.92, 5.78, 3.85], [11.23, 7.41, 7.67], [3.21, 9.7, 1.08], [8.29, 9.42, 10.16], [4.86, 2.15, 11.27], [1.12, 10.31, 11.02], [3.81, 10.26, 7.73], [3.18, 9.07, 10.05], [3.67, 8.18, 4.88], [2.83, 2.13, 9.56], [9.54, 2.84, 5.59], [11.14, 9.77, 8.97], [1.71, 8.9, 7.78], [11.49, 5.09, 1.99], [1.39, 0.64, 3.66], [4.01, 7.63, 8.06], [8.21, 11.1, 7.99], [9.25, 6.58, 2.24]], "Si": [[1.17, 4.19, 2.42], [8.11, 11.37, 3.7], [0.32, 1.39, 2.78], [11.04, 3.63, 9.43], [4.05, 4.6, 2.69], [3.15, 8.94, 8.44], [3.48, 6.08, 7.92], [5.19, 10.99, 8.11], [9.19, 2.6, 3.92], [2.73, 10.1, 11.24], [7.97, 3.15, 6.02], [0.41, 5.99, 7.87], [1.76, 1.73, 8.38], [7.74, 9.61, 8.63], [7.5, 0.26, 6.74], [4.06, 1.29, 10.22], [7.93, 10.25, 11.52], [10.08, 5.38, 2.81], [3.15, 6.71, 4.94], [10.21, 0.53, 0.37], [7.43, 9.28, 2.71], [0.08, 9.01, 7.61], [9.47, 3.34, 11.18], [0.52, 5.45, 4.91], [0.28, 10.97, 9.78]]}}, "density": {"method": "The volume that VASP's r²SCAN+rVV10 gave after the learned potential's quench.", "known_error": "It was 4% from the measured density (root mean square) in 45 oxide glasses and dense films.", "g_per_cm3": 2.35}, "thermal_conductivity": {"method": "Calculated by the harmonic theory of Allen and Feldman, in r²SCAN+rVV10 without spin, by our plane-wave PAW DFT code. That relaxed the cell's atoms again at its volume, to 0.003 eV/Å, and found its force constants by perturbation theory, at 500 eV and Γ. They were interpolated to 4×4×4 wavevectors, with the long-ranged forces of the Born charges. A mode's diffusivity sums its couplings to the others by the heat flux, and we gave that sum's delta function a Gaussian's standard deviation of 1.3 meV, which is four spacings of the lower half of the modes. The modes have Bose–Einstein statistics, and the structure is frozen at every temperature. Anharmonicity, the long free paths of sound waves, any electrons' heat and a film's interfaces are left out.", "known_error": "It usually reads low, and it failed its check on films. For about 55 bulk oxide glasses at room temperature, it gave a median 0.8 of the measured value, and 0.65 to 1.1 for eight in ten. About a quarter of those were measured as diffusivities, which we multiplied by our own heat capacities. For 19 oxide and nitride films the median was 0.8 too, but that range was 0.5 to 1.6, and it predicted the changes between one laboratory's films no better than assuming none. In–Zn and In–Ga–Zn oxides read 0.45 to 0.75, and no oxide of Hf or Zr could be checked. Other temperatures are nearly unchecked, and the cold values can be much lower still, as Si₃N₄'s was at 100 K.", "at_300_k_w_per_m_k": 0.537, "along_x_y_and_z_at_300_k_w_per_m_k": [0.492, 0.523, 0.596], "by_temperature_w_per_m_k": {"100 K": 0.319, "150 K": 0.405, "200 K": 0.463, "250 K": 0.505, "300 K": 0.537, "400 K": 0.583, "500 K": 0.612, "600 K": 0.632}}, "dielectric_response": {"method": "Perturbation theory in r²SCAN+rVV10 by our DFT code, on a shifted 2×2×2 mesh, with the ions' part from the harmonic modes at Γ. One soft mode can dominate that part in a cell.", "known_error": "These weren't themselves checked against measurements. In 356 oxide cells both constants were a median 2% above those of a method in VASP, whose static constant erred by about 25% against measured oxides. That one was 1.6 to 1.8 times too high for five of nine films with much La or Zr, and only 0.4 to 0.6 of the four highest measured constants, those of Nb₂O₅, SrTa₂O₆, LaLuO₃ and a bismuth borate.", "electronic_dielectric_constant": 2.22, "static_dielectric_constant": 5.9, "mean_born_charges_e": {"K": 1.16, "Na": 1.06, "O": -1.59, "Si": 2.96}}, "run_times": ["r²SCAN+rVV10 relaxation, perturbation theory with a field and Allen–Feldman sums in our DFT code (99 atoms): 366 s on 16 vCPUs (AMD EPYC)."]}